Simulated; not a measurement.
{"formula": "Ti6AuZn", "space_group": "Pm-3", "property": "Bader charges", "method": {"name": "r²SCAN, with Bader's analysis of the density", "program": "our DFT code", "known_error": "In our tests on over 100 crystals, our DFT code's and VASP's mean charges of an element differed by 0.01 e in the median, and by about 0.3 e at most, in perchlorates, where our DFT code's match a calculation with all the electrons."}, "notes": ["A Bader charge is not an oxidation state: in a salt it's usually smaller, and in an alloy it also counts how the atoms share the space.", "Our own script averages the atoms' charges, and gives any maximum of the density on a bond between two like atoms of a non-metal or metalloid to those atoms.", "Electrons between the atoms, as in an electride, count as an atom's unless the density has a maximum there.", "The values leave out spin–orbit coupling."], "caution": "The crystal's structure or ground state is in some doubt; see the notes after the results.", "values": {"mean_charges_e": {"Ti": 0.7, "Au": -2.53, "Zn": -1.67}, "mean_basin_volumes_Å3": {"Ti": 13.5, "Au": 27.5, "Zn": 22.0}}, "structure": {"cell": {"a": 5.07}, "sites": [["Ti", "6f", 0.2502, 0, 0.5], ["Au", "1a", 0, 0, 0], ["Zn", "1b", 0.5, 0.5, 0.5]], "relaxed_in": "r²SCAN", "starting_structure": "a calculated one from the Open Quantum Materials Database"}, "ground_state": {"method": "r²SCAN", "program": "our DFT code", "energy_above_hull_meV_per_atom": 10, "magnetic_order": "antiferromagnetic"}, "notes_on_the_results": {"notes": ["The remaining notes are on the crystal's structure and ground state.", "DFT often gives a metal weak moments that the real one lacks, so this one's may not be real."]}, "run_times": {"this_property": ["Our DFT code, r²SCAN single point with Bader charges (16 atoms, 432 k-points, spin-polarised): 69 s on 16 vCPUs (AMD EPYC)."]}}